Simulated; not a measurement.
{"formula": "Ba5Sn3", "space_group": "I4/mcm", "property": "electron–phonon coupling and superconductivity", "method": {"name": "An attempt at harmonic phonons and their coupling to the electrons by linear response in r²SCAN, without spin–orbit coupling", "program": "dft", "known_error": "In our tests, several metals that have been made had an imaginary phonon in PBEsol, and of the 48 that didn't, three had one in r²SCAN."}, "structure": {"cell": {"a": 9.07, "c": 17.177}, "sites": [["Ba", "4c", 0, 0, 0], ["Ba", "16l", 0.1806, 0.6806, 0.1412], ["Sn", "4a", 0, 0, 0.25], ["Sn", "8h", 0.3857, 0.8857, 0]], "relaxed_in": "r²SCAN", "starting_structure": "a calculated one from the Materials Project"}, "values": {"electron_phonon_coupling_lambda": null, "superconducting_temperature_K": null}, "ground_state": {"method": "r²SCAN", "program": "dft", "energy_above_hull_meV_per_atom": 16, "magnetic_order": "none"}, "notes_on_the_results": {"notes": ["No value is given. In r²SCAN it has an imaginary harmonic phonon, of 2.9i meV at q = (0, 0, 1) in the reciprocal axes of the cell that is given. The crystal may distort, or be held by its atoms' own motion, or the functional may be wrong. A mode this small can also come from too few k-points. In that phonon, Ba has 92% of the atoms' mean square displacement. That displacement is 74% along c and 26% in the plane of a and b. Of the mean square motion between Ba and its nearest neighbours (Sn), 3% is along the bonds and the rest across them."]}, "run_times": {"this_property": ["r²SCAN single point (16 atoms, 16 k-points): 15 s on 4 vCPUs (Intel Xeon).", "r²SCAN relaxation, 2 runs (16 atoms, 2 steps): 13 s (75 k-points) and 16 s (147 k-points) on 16 vCPUs (Intel Xeon).", "r²SCAN DFPT electron–phonon coupling with its ground state, Boltzmann resistivity and Eliashberg equations, stopped early after an imaginary phonon (16 atoms, 108 k-points, 4-point q-mesh): 11 min on 60 vCPUs (Intel Xeon).", "Together these used 11 vCPU-hours."]}}